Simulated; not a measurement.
{"material": "Pmmn CuTe(001) on P6₃/mmc Co(10-10)", "family": "joints between two conductors", "design": {"substrate": "Co", "film": "CuTe", "fit": 1}, "method": "One abrupt interface between two stoichiometric slabs in vacuum, at 0 K, with the film strained to the substrate. Indices are on the axes of each space group's standard setting. Each crystal was relaxed beforehand in r²SCAN+rVV10 in VASP. The learned potential PET-MAD ranked its faces and endings, and with D3 chose the arrangement, and but for magnetic metals and some other magnets set the film's thinning and inner displacements and each slab's far face, which DFT holds as they are. r²SCAN+rVV10 in our DFT code (PAW, 480 eV, dipole correction) relaxed up to 6 Å on each side of the interface, and the same atoms of each slab alone, for up to three pairs of endings. The values are those of the pair with the highest work of separation less the cost of its two cuts, which is the potential's less what the bare slabs gain in DFT.", "check_against_measurements": {"summary": "The works were compared with published values for 30 pairs. The 6 pairs of solid elements, whose values rest on estimated surface energies, were 0.27 J/m² off (root mean square), but the 24 of a metal on a carbide, nitride or boride, mostly measured as liquid drops and then raised by 28% (the median by which the solid metals' calculated surface energies exceed their liquids' measured surface tensions), were 1.3 J/m² too high on average, and their differences hardly beat predicting none (1.15 against 1.26 J/m²). The work functions of 41 faces, nearly all of elements, were 0.31 eV off, and 0.11 eV too low on average. Works between other compounds, and the distance, are unchecked. About a fifth of the library was added after this comparison: most of its magnets, ordered alloys and semimetals, every crystal of over 24 atoms, and those with Pr, Nd or a noble gas.", "properties": {"work of separation": {"bar": "missed, with an error in a change of 1.18 J/m², against a bar of 0.45 and 1.44 for predicting no change", "least_change_taken_as_resolved": "1.45 J/m²"}, "contact potential": {"bar": "missed, with an error in a change of 0.41 eV, against a bar of 0.30 and 0.82 for predicting no change", "least_change_taken_as_resolved": "0.45 eV"}}}, "warnings": ["Nothing tests how far the two crystals would react in time, or whether this interface could be grown. Other faces, endings or oxygen contents can give very different values."], "substrate": {"formula": "Co", "space_group": "P6_3/mmc", "lattice_lengths_A": [2.466, 2.466, 4.003], "face": "(10-10)", "cells_in_the_ending": 1, "outer_planes_before_relaxing": "Co, Co at 0.7 Å, Co at 2.1 Å, Co at 2.8 Å", "bare_work_function_eV": 4.84}, "film": {"formula": "CuTe", "space_group": "Pmmn", "lattice_lengths_A": [3.195, 3.984, 7.101], "face": "(001)", "cells_in_the_ending": 1, "outer_planes_before_relaxing": "Te, Cu at 1.7 Å, Cu at 2.2 Å", "on_the_relaxed_bare_face": "each element's outermost atom lies at a depth of 0.0 Å for Te and 1.7 Å for Cu", "note": "The lattice lengths are the unstrained crystal's, and the bare levels the strained film's.", "bare_work_function_eV": 4.85}, "fit": "3 cells of CuTe(001) on 4 of Co(10-10), with [010] along [0001], in 39.5 Å² and 72 atoms; the film is strained by +2.9% and +0.5% in the plane and −2.2% along its normal", "values": {"work_of_separation_J_per_m2": 1.48, "shortest_distance_across_A": 2.6, "contact_potential_eV": 0.0}, "standard_errors": {}, "definitions": {"work_of_separation_J_per_m2": "The energy to part the interface into two relaxed slabs, with the film still strained.", "shortest_distance_across_A": "The shortest distance between an atom of the substrate and one of the film.", "contact_potential_eV": "The film's work function less the substrate's, on the bare faces that join."}, "search": ["the learned potential PET-MAD, with D3's dispersion, relaxed 32 placings, and has a work of separation of 2.20 J/m² for this one", "Co ends, before relaxing and in one cell of its face, in Co, Co at 0.7 Å, Co at 2.1 Å, Co at 2.8 Å", "CuTe ends, before relaxing and in one cell of its face, in Te, Cu at 1.7 Å, Cu at 2.2 Å", "the potential has no spin, and was given Ni in place of Co", "in the search, ferromagnetic Co kept its bulk's structure throughout"], "other_endings": [], "bonding": "shortest distance across 2.60 Å (Te–Co, the film's atom first); contacts within 1.17 times their covalent radii and 0.7 Å of both atoms' shortest: Te–Co 25.3 per nm² at 2.60–2.83 Å", "structure": {"cell_A": [[0.0, 4.003, 0.0], [-9.865, 0.0, 0.0], [0.0, 0.0, 38.4]], "symbols": "Co Co Co Co Co Co Co Co Co Co Co Co Co Co Co Co Co Co Co Co Co Co Co Co Co Co Co Co Co Co Co Co Co Co Co Co Co Co Co Co Co Co Co Co Co Co Co Co Te Cu Cu Te Te Cu Cu Te Te Cu Cu Te Te Cu Cu Te Te Cu Cu Te Te Cu Cu Te", "substrate_atoms": 48, "positions_from_the_learned_potential_A": [[-6.17, 3.0, 7.43], [-7.4, 1.0, 8.14], [-4.93, 3.0, 9.57], [-6.17, 1.0, 10.28], [-6.17, 3.0, 11.7], [-7.4, 1.0, 12.42], [-4.93, 3.0, 13.84], [-6.17, 1.0, 14.55], [-6.17, 3.0, 15.98], [-7.4, 1.0, 16.69], [-4.93, 3.0, 18.11], [-6.17, 1.0, 18.82], [-3.7, 3.0, 7.43], [-4.93, 1.0, 8.14], [-2.47, 3.0, 9.57], [-3.7, 1.0, 10.28], [-3.7, 3.0, 11.7], [-4.93, 1.0, 12.42], [-2.47, 3.0, 13.84], [-3.7, 1.0, 14.55], [-3.7, 3.0, 15.98], [-4.93, 1.0, 16.69], [-2.47, 3.0, 18.11], [-3.7, 1.0, 18.82], [-1.23, 3.0, 7.43], [-2.47, 1.0, 8.14], [-0.0, 3.0, 9.57], [-1.23, 1.0, 10.28], [-1.23, 3.0, 11.7], [-2.47, 1.0, 12.42], [-0.0, 3.0, 13.84], [-1.23, 1.0, 14.55], [-1.23, 3.0, 15.98], [-2.47, 1.0, 16.69], [-0.0, 3.0, 18.11], [-1.23, 1.0, 18.82], [-8.63, 3.0, 7.43], [-9.86, 1.0, 8.14], [-7.4, 3.0, 9.57], [-8.63, 1.0, 10.28], [-8.63, 3.0, 11.7], [-9.86, 1.0, 12.42], [-7.4, 3.0, 13.84], [-8.63, 1.0, 14.55], [-8.63, 3.0, 15.98], [-9.86, 1.0, 16.69], [-7.4, 3.0, 18.11], [-8.63, 1.0, 18.82], [-3.67, 1.03, 30.97], [-3.66, 3.03, 29.31], [-2.01, 1.04, 28.85], [-2.02, 3.04, 27.2], [-3.67, 1.05, 24.15], [-3.66, 3.05, 22.53], [-1.94, 1.03, 22.17], [-1.98, 3.03, 20.47], [-6.95, 1.03, 30.97], [-6.95, 3.03, 29.31], [-5.3, 1.04, 28.85], [-5.31, 3.04, 27.2], [-6.98, 1.02, 24.23], [-7.06, 3.02, 22.6], [-5.39, 1.04, 22.18], [-5.36, 3.05, 20.47], [-0.38, 1.03, 30.97], [-0.37, 3.03, 29.31], [-8.59, 1.04, 28.85], [-8.6, 3.04, 27.2], [-0.36, 1.03, 24.23], [-0.29, 3.03, 22.61], [-8.6, 1.02, 22.15], [-8.61, 3.01, 20.37]], "relaxed_positions_A": [[-6.17, 3.0, 7.43], [-7.4, 1.0, 8.14], [-4.93, 3.0, 9.57], [-6.17, 1.0, 10.28], [-6.17, 3.0, 11.7], [-7.4, 1.0, 12.42], [-4.94, 3.0, 13.81], [-6.17, 1.0, 14.54], [-6.17, 3.0, 15.94], [-7.4, 1.0, 16.7], [-4.92, 3.0, 18.02], [-6.13, 1.01, 18.77], [-3.7, 3.0, 7.43], [-4.93, 1.0, 8.14], [-2.47, 3.0, 9.57], [-3.7, 1.0, 10.28], [-3.7, 3.0, 11.7], [-4.93, 1.0, 12.42], [-2.46, 3.0, 13.81], [-3.7, 1.0, 14.53], [-3.7, 3.0, 15.93], [-4.94, 1.0, 16.67], [-2.47, 3.0, 18.02], [-3.7, 1.0, 18.71], [-1.23, 3.0, 7.43], [-2.47, 1.0, 8.14], [0.0, 3.0, 9.57], [-1.23, 1.0, 10.28], [-1.23, 3.0, 11.7], [-2.47, 1.0, 12.42], [0.0, 3.0, 13.82], [-1.23, 1.0, 14.54], [-1.22, 3.0, 15.94], [-2.46, 1.0, 16.67], [-0.01, 3.0, 18.06], [-1.26, 1.0, 18.77], [-8.63, 3.0, 7.43], [-9.86, 1.0, 8.14], [-7.4, 3.0, 9.57], [-8.63, 1.0, 10.28], [-8.63, 3.0, 11.7], [-9.86, 1.0, 12.42], [-7.4, 3.0, 13.82], [-8.63, 1.0, 14.55], [-8.63, 3.0, 15.95], [-9.86, 1.0, 16.7], [-7.38, 3.0, 18.05], [-8.63, 1.0, 18.81], [-3.67, 1.02, 31.19], [-3.67, 3.02, 29.53], [-2.02, 1.03, 29.07], [-2.03, 3.03, 27.43], [-3.67, 1.03, 24.23], [-3.66, 3.03, 22.63], [-1.91, 1.02, 22.28], [-1.98, 3.03, 20.57], [-6.96, 1.02, 31.19], [-6.96, 3.02, 29.53], [-5.31, 1.03, 29.07], [-5.32, 3.03, 27.43], [-6.97, 1.02, 24.35], [-7.09, 3.02, 22.75], [-5.43, 1.03, 22.29], [-5.36, 3.03, 20.58], [-0.39, 1.02, 31.19], [-0.38, 3.02, 29.53], [-8.6, 1.03, 29.07], [-8.61, 3.03, 27.43], [-0.38, 1.02, 24.36], [-0.26, 3.02, 22.76], [-8.61, 1.01, 22.28], [-8.61, 3.0, 20.47]], "largest_force_eV_per_A": 0.057}, "run_times": ["structure search with the learned potential PET-MAD and D3 (72 atoms): 95 s on 16 vCPUs (AMD EPYC).", "r²SCAN+rVV10 relaxation of a slab in our DFT code, 3 runs (24 to 72 atoms): 24 to 1,292 s each on 16 vCPUs (AMD EPYC, Intel Xeon).", "r²SCAN+rVV10 single point of a slab in our DFT code, 3 runs (24 to 72 atoms): 38 to 1,079 s each on 16 vCPUs (Intel Xeon)."]}